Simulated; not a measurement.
{"material": "amorphous Si₇₇Mg₂₃ oxynitride with 43% N", "family": "silicate glasses and oxynitrides", "design": {"base": "Si", "second": "Mg", "second_percent": 23, "third": null, "third_percent": 0, "fourth": null, "fourth_percent": 0, "nitrogen": 43}, "nominal_atomic_percent": {"Mg": 9.36, "N": 25.5, "O": 33.8, "Si": 31.34}, "method": "One cell of this glass, which learned potentials quenched from the melt and DFT then relaxed. One cell's values scatter about the glass's. Springs kept the hot anions from pairing. So fast a quench leaves more disorder than a real glass has, and the composition may really crystallise or unmix. VASP then calculated the cells in r²SCAN+rVV10 at one k-point, without spin. A cell counts as relaxed if no force is over 0.15 eV/Å. A learned potential proposes how the ions follow a strain or a field, and directions in which it slides are pinned. That can leave one cell's modulus a fifth too high. The moduli are Voigt's averages, an upper bound. Neighbours are counted within 1.32 times the cation's usual distance to its three nearest anions, and their means are over the cations. The mean bond length averages each kind of bond's median. The formation energy is from the elements' crystals and molecules, whose runs had their own cutoff and k-meshes, with no correction. The electrons' responses are plain r²SCAN's. The spectrum is of independent electrons on a finer mesh, with the empty bands raised by HSE06's shift. Tauc's line is fitted where α is 30,000 to 200,000 per cm, and no gap is given where it ends well below the cells' lowest transitions. The index is at 633 nm, from ε∞ in a finite field, with that spectrum's dispersion.", "check_against_measurements": {"summary": "Against measurements on dense films and bulk glasses of oxides and oxynitrides, this method's mean error, and its root-mean-square error in a change, were: density 1% low and 5% (45 cases); Young's modulus 18% low and 21% (29 cases); index 1% high and 3% (34 cases); dielectric constant κ 3% low and 37% (76 cases); Tauc gap 13% low and 23% (31 cases, and 1 with no value). Over amorphous materials of all sorts, they were 1% high and 2% for 50 bond lengths, and 1% high and 13% for 53 coordination numbers. No formation energy or thermal conductivity was compared.", "properties": {"density": {"bar": "met", "least_change_taken_as_resolved": "12%"}, "Young's modulus": {"bar": "missed, with an error in a change of 21% (23% among films), against a bar of 11% and 64% for predicting no change", "least_change_taken_as_resolved": "26%"}, "refractive index": {"bar": "missed, with an error in a change of 4.1% among films, against a bar of 3.5% and 19% for predicting no change", "least_change_taken_as_resolved": "7%"}, "dielectric constant κ": {"bar": "missed, with an error in a change of 37% (45% among films), against a bar of 15% and 90% for predicting no change", "least_change_taken_as_resolved": "57%"}, "Tauc gap": {"bar": "missed, with an error in a change of 23%, against a bar of 9% and 39% for predicting no change", "least_change_taken_as_resolved": "26%"}, "mean bond length": {"bar": "missed, with an error in a change of 2.7% among films, against a bar of 2% and 22% for predicting no change", "least_change_taken_as_resolved": "4%"}, "mean coordination number": {"bar": "missed, with an error in a change of 13% (15% among films), against a bar of 10% and 69% for predicting no change", "least_change_taken_as_resolved": "17%"}}}, "atoms_in_the_cell": {"Mg": 9, "N": 26, "O": 34, "Si": 32}, "density_g_per_cm3": 2.864, "youngs_modulus_gpa": 142.069, "mean_coordination": 4.073, "mean_bond_length_angstrom": 1.769, "formation_energy_ev_per_atom": -2.08, "bulk_modulus_gpa": 94.444, "shear_modulus_gpa": 56.86, "failures": [], "structure_from_the_learned_potential": {"cubic_cell_side_angstrom": 10.574, "positions_angstrom": {"Mg": [[10.11, 8.836, 2.986], [1.958, 6.728, 8.461], [4.875, 7.243, 1.172], [6.171, 2.896, 0.034], [0.293, 0.442, 7.279], [2.893, 2.017, 1.756], [2.062, 9.556, 0.098], [8.633, 6.365, 4.618], [8.39, 4.105, 2.382]], "N": [[1.733, 6.032, 2.829], [4.311, 5.396, 1.553], [5.468, 9.579, 8.917], [3.707, 3.873, 3.491], [6.561, 3.852, 3.053], [10.431, 8.929, 6.714], [6.256, 5.611, 7.346], [5.541, 7.239, 9.589], [1.55, 1.425, 3.119], [1.306, 6.07, 10.491], [1.708, 1.102, 10.509], [0.799, 3.961, 4.499], [8.713, 4.675, 8.624], [2.925, 8.205, 1.636], [1.455, 9.232, 4.243], [7.76, 7.947, 7.861], [10.557, 3.468, 10.425], [0.554, 1.581, 5.459], [5.11, 1.181, 7.092], [4.857, 7.849, 6.935], [2.273, 1.119, 7.809], [9.767, 1.238, 8.864], [6.831, 1.116, 9.723], [7.373, 2.715, 7.616], [0.266, 8.029, 1.281], [2.946, 3.075, 6.139]], "O": [[3.081, 0.436, 5.386], [6.179, 7.489, 2.49], [5.544, 10.301, 1.338], [2.226, 7.523, 6.405], [9.924, 0.888, 0.919], [3.636, 5.793, 8.513], [9.556, 10.565, 3.415], [7.967, 3.629, 0.509], [8.505, 8.026, 3.596], [3.739, 10.163, 3.057], [2.049, 3.857, 1.435], [8.782, 5.106, 6.038], [2.478, 3.48, 9.475], [3.843, 5.604, 5.58], [7.679, 0.366, 7.272], [3.805, 7.855, 4.325], [0.441, 3.941, 7.189], [4.748, 2.764, 1.294], [5.416, 3.383, 5.421], [4.232, 1.452, 9.616], [10.424, 6.445, 7.626], [10.006, 8.089, 9.381], [5.301, 1.47, 3.523], [7.562, 9.188, 10.532], [5.962, 4.341, 9.314], [9.192, 5.897, 0.304], [9.571, 5.402, 3.163], [0.226, 6.833, 4.85], [7.276, 1.781, 5.04], [7.627, 0.87, 1.769], [6.834, 7.286, 5.179], [9.511, 2.514, 2.983], [2.88, 8.473, 9.09], [6.299, 9.669, 3.912]], "Si": [[1.488, 4.271, 10.516], [6.798, 8.48, 9.256], [5.054, 4.032, 2.293], [3.426, 1.45, 6.623], [1.659, 7.075, 1.461], [9.568, 7.933, 7.796], [5.368, 0.671, 8.744], [6.506, 7.193, 6.771], [8.154, 1.391, 8.508], [0.902, 8.183, 5.603], [6.914, 8.171, 3.684], [0.37, 2.392, 3.85], [6.94, 0.041, 0.54], [2.954, 8.763, 3.279], [6.216, 2.66, 4.173], [9.161, 1.004, 2.314], [1.704, 0.475, 4.502], [10.296, 7.044, 0.038], [5.317, 10.545, 2.97], [0.062, 1.669, 10.277], [6.732, 1.537, 6.551], [3.945, 4.042, 5.158], [1.244, 3.164, 5.995], [3.738, 7.191, 5.801], [2.643, 1.817, 9.279], [4.407, 8.287, 8.591], [9.108, 4.367, 10.233], [9.738, 4.965, 7.286], [2.935, 4.909, 2.397], [7.151, 4.324, 8.028], [0.453, 5.496, 3.83], [5.189, 5.711, 8.75]]}}, "structure_relaxed_by_dft": {"cubic_cell_side_angstrom": 10.551, "positions_angstrom": {"Mg": [[10.093, 8.813, 2.995], [1.924, 6.731, 8.429], [4.853, 7.221, 1.158], [6.139, 2.867, 0.02], [0.302, 0.441, 7.262], [2.883, 1.996, 1.727], [2.043, 9.54, 0.105], [8.584, 6.324, 4.577], [8.382, 4.084, 2.349]], "N": [[1.728, 6.029, 2.82], [4.293, 5.378, 1.538], [5.446, 9.547, 8.919], [3.71, 3.876, 3.5], [6.558, 3.86, 3.046], [10.412, 8.923, 6.7], [6.23, 5.599, 7.329], [5.522, 7.207, 9.572], [1.549, 1.42, 3.104], [1.288, 6.063, 10.471], [1.71, 1.11, 10.496], [0.81, 3.957, 4.497], [8.685, 4.663, 8.592], [2.93, 8.19, 1.62], [1.46, 9.21, 4.232], [7.733, 7.922, 7.849], [10.524, 3.468, 10.406], [0.573, 1.586, 5.451], [5.117, 1.158, 7.069], [4.838, 7.84, 6.92], [2.281, 1.099, 7.797], [9.759, 1.231, 8.847], [6.831, 1.095, 9.699], [7.367, 2.694, 7.587], [0.27, 8.033, 1.275], [2.957, 3.068, 6.149]], "O": [[3.09, 0.434, 5.37], [6.157, 7.488, 2.467], [5.524, 10.29, 1.335], [2.212, 7.507, 6.393], [9.905, 0.887, 0.927], [3.607, 5.804, 8.5], [9.535, 10.535, 3.439], [7.933, 3.609, 0.488], [8.484, 8.0, 3.579], [3.725, 10.152, 3.049], [2.036, 3.845, 1.442], [8.755, 5.097, 6.014], [2.473, 3.474, 9.454], [3.821, 5.593, 5.59], [7.681, 0.345, 7.249], [3.802, 7.831, 4.307], [0.448, 3.946, 7.18], [4.743, 2.746, 1.303], [5.43, 3.389, 5.421], [4.241, 1.467, 9.591], [10.4, 6.441, 7.612], [9.98, 8.089, 9.357], [5.29, 1.479, 3.535], [7.553, 9.153, 10.522], [5.929, 4.303, 9.279], [9.151, 5.898, 0.295], [9.551, 5.379, 3.141], [0.214, 6.826, 4.834], [7.293, 1.781, 5.016], [7.613, 0.853, 1.781], [6.802, 7.258, 5.154], [9.49, 2.509, 2.98], [2.852, 8.451, 9.078], [6.279, 9.655, 3.914]], "Si": [[1.479, 4.265, 10.496], [6.775, 8.448, 9.25], [5.048, 4.03, 2.289], [3.435, 1.438, 6.615], [1.658, 7.07, 1.449], [9.534, 7.933, 7.776], [5.364, 0.659, 8.723], [6.481, 7.182, 6.753], [8.149, 1.379, 8.487], [0.896, 8.173, 5.588], [6.893, 8.159, 3.671], [0.377, 2.394, 3.844], [6.928, 0.033, 0.543], [2.952, 8.742, 3.264], [6.224, 2.668, 4.164], [9.146, 0.992, 2.326], [1.714, 0.471, 4.486], [10.261, 7.045, 0.042], [5.302, 10.535, 2.968], [0.065, 1.67, 10.26], [6.737, 1.515, 6.52], [3.949, 4.035, 5.166], [1.255, 3.159, 5.996], [3.728, 7.181, 5.79], [2.645, 1.814, 9.261], [4.382, 8.256, 8.582], [9.075, 4.364, 10.199], [9.711, 4.962, 7.267], [2.926, 4.897, 2.403], [7.127, 4.305, 7.989], [0.452, 5.487, 3.822], [5.162, 5.681, 8.731]]}}, "run_times": ["melt and quench on the learned potential PET-MAD-S 1.6 (with VASP's single points, to correct its pressure), 6 runs (101 to 103 atoms): 4,157 to 6,533 s each on 4 vCPUs (AMD EPYC, Intel Xeon).", "r²SCAN+rVV10 relaxation in VASP, 6 runs (101 to 103 atoms): 209 to 310 s each on 16 vCPUs (AMD EPYC, Intel Xeon).", "r²SCAN response to a field in VASP, 4 runs (101 to 103 atoms): 407 to 1,115 s each on 16 vCPUs (AMD EPYC, Intel Xeon).", "r²SCAN+rVV10 force constants in VASP, 4 runs (101 to 103 atoms): 454 to 804 s each on 16 vCPUs (AMD EPYC, Intel Xeon).", "r²SCAN+rVV10 elastic constants in VASP, 6 runs (101 to 103 atoms): 683 to 1,232 s each on 16 vCPUs (AMD EPYC, Intel Xeon).", "HSE06 levels in VASP, 4 runs (101 to 103 atoms): 119 to 197 s each on 16 vCPUs (AMD EPYC).", "r²SCAN optical spectrum in VASP, 4 runs (101 to 103 atoms): 528 to 727 s each on 16 vCPUs (AMD EPYC)."]}